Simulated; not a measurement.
{"formula": "LaZn9Al2", "space_group": "I4_1/amd", "property": "plasma frequency and Fermi velocity", "method": {"name": "r²SCAN", "program": "The DFT code and BoltzTraP2 26.3.1", "known_error": "In our tests on 28 metals, its plasma frequencies missed the measured ones by 13% in the median and were mostly too high, most of all in the magnets Fe and FeSn, at 1.7 and 2.6 times the measured."}, "notes": ["BoltzTraP2 interpolated the bands from 943 irreducible k-points. The sums over the Fermi surface are at 300 K, without spin–orbit coupling. The plasma frequency is Drude's, unscreened. All electrons are taken to have one mean free path λ, which isn't calculated. Correlations that make electrons heavier are left out."], "structure": {"origin_choice": 2, "cell": {"a": 10.539, "c": 7.005}, "sites": [["La", "4a", 0, 0.75, 0.125], ["Zn", "4b", 0, 0.25, 0.375], ["Zn", "32i", 0.1225, 0.0432, 0.176], ["Al", "8d", 0, 0, 0.5]], "relaxed_in": "r²SCAN", "starting_structure": "a calculated one from the Alexandria database"}, "values": {"plasma_frequency_eV": 3.74, "rms_fermi_velocity_1e5_m_per_s": 6.39, "resistivity_times_mean_free_path_1e-16_ohm_m2": 23.8, "lowest_plasma_frequency_eV": 3.4, "highest_plasma_frequency_eV": 4.35, "resistivity_times_mean_free_path_along_best_axis_1e-16_ohm_m2": 18.1, "resistivity_times_mean_free_path_along_worst_axis_1e-16_ohm_m2": 28.3}, "ground_state": {"method": "r²SCAN", "program": "dft", "energy_above_hull_meV_per_atom": 30, "magnetic_order": "none"}, "notes_on_the_results": {"notes": ["The plasma frequency is 3.40 eV in the ab plane and 4.35 along c, with a root mean square of 3.74. On their own k-mesh, these sums have 0.21 states per eV and atom at the Fermi level.", "The resistivity times λ is 28.3 × 10⁻¹⁶ Ω m² in the ab plane and 18.1 along c, with a harmonic mean of 23.8."]}, "run_times": {"this_property": ["r²SCAN single point with band energies, 9 runs (24 atoms, 160 k-points): from 18 s (bands at 71 k-points) to 2.2 min (bands at 320 k-points) on 16 vCPUs, summing to 10 min.", "BoltzTraP2, band interpolation and Boltzmann transport, 5 runs (24 atoms): from 4 s (8 bands, 36 irreducible k-points) to 8 s (9 bands, 943 irreducible k-points) on 4 vCPUs (AMD EPYC), summing to 26 s.", "Together these used 2.8 vCPU-hours."]}}